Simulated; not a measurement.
{"formula": "C7H5ClO2Ru", "space_group": "P2_1/c", "property": "effective masses", "method": {"name": "r²SCAN+rVV10 without spin–orbit coupling or phonons, as the bare bands' conductivity masses, averaged over each edge's carriers at 300 K", "program": "The DFT code and BoltzTraP2 26.3.1"}, "notes": ["A carrier's mass is the harmonic mean over directions.", "The distance to the next band is the least at one k-point, among the states within 0.1 eV of the edge.", "A density-of-states mass gives the effective density of states at 300 K, and can lie under the conductivity mass where a band isn't parabolic.", "Values are capped at 50 mₑ. A heavier mass is only rough, and the interpolation's noise can make it far too light.", "Coordinates of k are in the reciprocal axes of the conventional cell.", "The remaining notes are on the crystal's structure and ground state.", "In a crystal of molecules, the gap in r²SCAN+rVV10 was typically 35 to 45% narrower than by G₀W₀ in our tests."], "structure": {"cell": {"a": 6.449, "b": 10.377, "c": 11.846, "beta": 97.42}, "sites": [["Ru", "4e", 0.058, 0.2403, 0.4167], ["H", "4e", 0.1174, 0.6817, 0.3798], ["H", "4e", 0.2064, 0.574, 0.9504], ["H", "4e", 0.1867, 0.5258, 0.5637], ["H", "4e", 0.312, 0.6716, 0.7463], ["H", "4e", 0.3153, 0.5808, 0.1777], ["C", "4e", 0.1694, 0.7118, 0.4662], ["C", "4e", 0.2158, 0.6585, 0.0043], ["C", "4e", 0.2048, 0.6293, 0.563], ["C", "4e", 0.2258, 0.1285, 0.8702], ["C", "4e", 0.2698, 0.7069, 0.6609], ["C", "4e", 0.2772, 0.663, 0.1233], ["C", "4e", 0.2648, 0.1902, 0.5333], ["O", "4e", 0.3244, 0.0428, 0.8466], ["O", "4e", 0.3804, 0.1594, 0.6105], ["Cl", "4e", 0.1745, 0.089, 0.2831]], "relaxed_in": "r²SCAN+rVV10", "starting_structure": "a measured one from the Crystallography Open Database"}, "values": {"electron_mass_mₑ": 13, "electron_masses_by_direction_mₑ": {"along b": 11, "at 3° from the normal to the ab plane": 13, "at 3° from a": 17}, "electron_density_of_states_mass_mₑ": 8.6, "effective_density_of_conduction_states_at_300_K_per_cm3": 6.4e+20, "conduction_bottom_at": "zone-boundary point k = (0.5, 0, 0)", "distance_to_the_next_conduction_band_eV": 0.0, "hole_mass_mₑ": "over 50", "hole_masses_by_direction_mₑ": {"at 7° from [101]": "over 50", "along b": "over 50", "at 26° from [10−1]": "over 50"}, "hole_density_of_states_mass_mₑ": 26, "effective_density_of_valence_states_at_300_K_per_cm3": 3.3e+21, "valence_top_at": "near k = (0.33, 0, −0.48)", "distance_to_the_next_valence_band_eV": 0.0}, "ground_state": {"method": "r²SCAN+rVV10", "program": "dft", "energy_above_hull_meV_per_atom": 228, "magnetic_order": "none"}, "notes_on_the_results": {"notes": ["The valence band comes within 0.02 eV of its top at the zone-boundary point k = (0.5, 0, 0) too.", "Holes, whose edge lies at a point near k = (0.33, 0, −0.48): 62 mₑ at 7° from [101], 77 along b and 100 at 26° from [10−1], with a harmonic mean of 78. Their band comes within 0.02 eV of that edge at the zone-boundary point k = (0.5, 0, 0), where the gap counts as direct. Their density-of-states mass, with all bands and valleys, is 26.0 mₑ. At the edge's own wavevector, the next band lies 0.02 eV lower. Among the states within 0.1 eV of the edge, that vertical distance falls to zero.", "The remaining notes are on the crystal's structure and ground state.", "Its volume ends 8% smaller than in the measured structure from which it began. The calculation leaves out thermal and zero-point expansion."], "on_the_method": {"known_error": "We have no test on crystals of molecules or on bands as narrow as its electrons' and holes', whose masses depend strongly on the functional, and whose real carriers often hop as small polarons."}}, "run_times": {"this_property": ["r²SCAN+rVV10 single point with band energies, 6 runs (64 atoms, 16 k-points): from 15 s (bands at 1 k-point) to 2.7 min (bands at 320 k-points) on 16 vCPUs, summing to 5.8 min.", "BoltzTraP2, band interpolation and Boltzmann transport (64 atoms, 12 bands, 152 irreducible k-points): 5 s on 4 vCPUs (AMD EPYC).", "Together these used 93 vCPU-minutes."]}}